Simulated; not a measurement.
{"formula": "PdAgGa4", "space_group": "Fddd", "property": "Bader charges", "method": {"name": "r²SCAN, with Bader's analysis of the density", "program": "our DFT code", "known_error": "In our tests on over 100 crystals, our DFT code's and VASP's mean charges of an element differed by 0.01 e in the median, and by about 0.3 e at most, in perchlorates, where our DFT code's match a calculation with all the electrons."}, "notes": ["A Bader charge is not an oxidation state: in a salt it's usually smaller, and in an alloy it also counts how the atoms share the space.", "Our own script averages the atoms' charges, and gives any maximum of the density on a bond between two like atoms of a non-metal or metalloid to those atoms.", "Electrons between the atoms, as in an electride, count as an atom's unless the density has a maximum there."], "values": {"mean_charges_e": {"Pd": -0.8, "Ag": -0.52, "Ga": 0.33}, "mean_basin_volumes_Å3": {"Pd": 20.2, "Ag": 20.1, "Ga": 16.5}}, "structure": {"origin_choice": 2, "cell": {"a": 7.231, "b": 8.737, "c": 13.47}, "sites": [["Pd", "8a", 0.125, 0.125, 0.125], ["Ag", "8b", 0.125, 0.125, 0.625], ["Ga", "32h", 0.1194, 0.3712, 0.2315]], "relaxed_in": "r²SCAN", "starting_structure": "a calculated one from the Alexandria database"}, "ground_state": {"method": "r²SCAN", "program": "our DFT code", "energy_above_hull_meV_per_atom": 60, "magnetic_order": "none"}, "run_times": {"this_property": ["Our DFT code, r²SCAN single point with Bader charges (12 atoms, 392 k-points): 82 s on 4 vCPUs (Intel Xeon)."]}}